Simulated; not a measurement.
{"formula": "ScTa2Ru2", "space_group": "Cmcm", "property": "Bader charges", "method": {"name": "r²SCAN, with Bader's analysis of the density", "program": "our DFT code", "known_error": "In our tests on over 100 crystals, our DFT code's and VASP's mean charges of an element differed by 0.01 e in the median, and by about 0.3 e at most, in perchlorates, where our DFT code's match a calculation with all the electrons."}, "notes": ["Sites are numbered by element in the order of the structure's list, and are given only where an element's atoms differ by 0.05 e or more.", "A Bader charge is not an oxidation state: in a salt it's usually smaller, and in an alloy it also counts how the atoms share the space.", "Our own script averages the atoms' charges, and gives any maximum of the density on a bond between two like atoms of a non-metal or metalloid to those atoms.", "Electrons between the atoms, as in an electride, count as an atom's unless the density has a maximum there.", "The values leave out spin–orbit coupling."], "structure": {"cell": {"a": 3.167, "b": 22.969, "c": 4.518}, "sites": [["Sc", "4c", 0, 0.1461, 0.25], ["Ta", "4c", 0, 0.756, 0.25], ["Ta", "4c", 0, 0.9502, 0.25], ["Ru", "4c", 0, 0.3549, 0.25], ["Ru", "4c", 0, 0.5451, 0.25]], "relaxed_in": "r²SCAN", "starting_structure": "a calculated one from the Alexandria database"}, "values": {"mean_charges_e": {"Sc": 1.5, "Ta": 0.66, "Ru": -1.41}, "charges_of_unlike_sites_e": {"Ta1": 0.1, "Ta2": 1.22, "Ru1": -1.52, "Ru2": -1.29}, "mean_basin_volumes_Å3": {"Sc": 9.9, "Ta": 15.9, "Ru": 20.2}}, "ground_state": {"method": "r²SCAN", "program": "our DFT code", "energy_above_hull_meV_per_atom": 66, "magnetic_order": "none"}, "run_times": {"this_property": ["Our DFT code, r²SCAN single point with Bader charges (10 atoms, 640 k-points): 48 s on 4 vCPUs (AMD EPYC)."]}}